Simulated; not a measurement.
{"formula": "Ba3Nb6Si4O26", "space_group": "P-62m", "property": "Pockels effect", "method": {"name": "r²SCAN perturbation theory for χ⁽²⁾, the Raman tensors, the Born charges and the vibrations at Γ, in a clamped cell at 0 K and at low optical frequency", "program": "The DFT code, with our own scripts for combining those by Veithen, Gonze and Ghosez's formula", "known_error": "In our tests of χ⁽²⁾, from which the electrons' part follows, on 17 crystals with gaps over 1.5 eV in r²SCAN, a main entry was typically 15% from the one measured with infrared light and at worst 3 times it, in NaNO₂, and small entries were far rougher."}, "notes": ["The electrons' response keeps r²SCAN's own gap, which is about 2.9 eV on its k-mesh, though a mesh can miss the band edges. The electrons' part of r doesn't rest on the vibrations, and is given for its own best directions.", "The remaining notes are on the crystal's structure and ground state.", "The gap in r²SCAN is typically 20 to 30% too narrow, by our tests."], "structure": {"cell": {"a": 9.05, "c": 7.713}, "sites": [["Ba", "3f", 0.3978, 0, 0], ["Nb", "6i", 0.7619, 0, 0.2565], ["Si", "4h", "1/3", "2/3", 0.2924], ["O", "2d", "1/3", "2/3", 0.5], ["O", "3f", 0.7746, 0, 0], ["O", "3g", 0.7156, 0, 0.5], ["O", "6i", 0.1772, 0, 0.2703], ["O", "12l", 0.1837, 0.696, 0.2138]], "relaxed_in": "r²SCAN", "starting_structure": "a measured one from the Crystallography Open Database"}, "values": {"largest_r_pm_per_V": null, "largest_n3r_pm_per_V": null, "largest_n3r_over_the_permittivity_along_the_field_pm_per_V": null, "largest_electrons_part_pm_per_V": 0.37, "refractive_indices_for_light_polarised": {"across c": 1.987, "along c": 2.186}}, "ground_state": {"method": "r²SCAN", "program": "dft", "energy_above_hull_meV_per_atom": 0, "magnetic_order": "none"}, "notes_on_the_results": {"notes": ["No r is given. A vibration at Γ is imaginary, at 160i cm⁻¹, so in r²SCAN the crystal would distort, unless zero-point motion or heat holds it. The ions' response is given only at a minimum. That vibration's kinetic energy is 54% Nb and 40% O. Moving the atoms along the vibration at 160i cm⁻¹ would lower the space group to P31m."]}, "run_times": {"this_property": ["r²SCAN DFPT Raman tensors and χ⁽²⁾ with their ground state (39 atoms, 3×3×3 k-mesh, further k-points of its own for the field's response): 7.0 min on 16 vCPUs (AMD EPYC).", "r²SCAN DFPT Γ-point phonons, permittivity and Born charges with their ground state (39 atoms, 36 k-points, further k-points of its own for the field's response): 2.6 min on 16 vCPUs (AMD EPYC).", "Together these used 2.6 vCPU-hours."]}}